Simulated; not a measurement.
{"formula": "TlPdGaF6", "space_group": "P312", "property": "orbital make-up of the electronic states", "method": {"name": "r²SCAN, with Löwdin's projections of the states", "program": "our DFT code", "known_error": "In our tests on 61 crystals, our DFT code and VASP agreed within 0.05 eV on a centre and 1 point on a share nine times in ten, but another choice of orbitals often changes a share by 10 to 60% of itself, and typically moves a centre by 0.1 eV, or by 0.3 for an early metal's d and 0.7 for a metal's p."}, "notes": ["Our DFT code projects the states on free atoms' orbitals, made orthogonal by Löwdin's method, and our own script averages over energy, so counts and shares are approximate.", "A shell's centre is the mean energy of the middle 80% of its filled states, over all its element's atoms, and its marks are the means around their 10% and 90% points. Its count includes its share of the bonds, so a formally empty shell has one too.", "What a shell has below the lowest energy that is counted, as in the 2s bands of N, O and F, is left out, so its count can be short.", "Energies are from the valence-band top, and states are counted down to −12 eV, or −17 for Tl 6s and Ga 4s. A shell may have gaps between its marks, so its centre is a mean and needn't be a level. Weight in a distant band can pull a mark far out, and the centre too.", "The shares of the highest filled and the lowest empty state are means over any states that are degenerate with them. Those within 0.3 eV can differ, since a flatter band nearby can outweigh that state.", "The rest of the states lies in shells that aren't named, such as most elements' outer s, or in no orbital, as between the atoms. Most metals' empty p shells aren't projected on, so their neighbours' counts and shares take in part of that weight.", "These states are calculated without spin–orbit coupling, which would split Tl 6p.", "The remaining notes are on the crystal's structure and ground state.", "r²SCAN can choose the wrong magnetic order, or give one to a crystal that really has none."], "caution": "The crystal's structure or ground state is in some doubt; see the notes after the results.", "structure": {"cell": {"a": 5.483, "c": 5.925}, "sites": [["Tl", "1a", 0, 0, 0], ["Pd", "1d", "1/3", "2/3", 0.5], ["Ga", "1f", "2/3", "1/3", 0.5], ["F", "6l", 0.3895, 0.0382, 0.6814]], "relaxed_in": "r²SCAN", "starting_structure": "a calculated one from the Alexandria database"}, "values": {"filled_shells": {"Tl 6s": {"electrons_per_atom": 1.9, "centre_eV": -1.84, "lower_mark_eV": -4.8, "upper_mark_eV": -0.5}, "Tl 6p": {"electrons_per_atom": 0.3, "centre_eV": -3.64, "lower_mark_eV": -5.1, "upper_mark_eV": -1.9}, "Pd 4d": {"electrons_per_atom": 8.3, "centre_eV": -1.47, "lower_mark_eV": -4.8, "upper_mark_eV": -0.2}, "Ga 4s": {"electrons_per_atom": 0.4, "centre_eV": -6.66, "lower_mark_eV": -6.8, "upper_mark_eV": -5.1}, "Ga 4p": {"electrons_per_atom": 0.6, "centre_eV": -4.74, "lower_mark_eV": -5.4, "upper_mark_eV": -2.1}, "F 2p": {"electrons_per_atom": 5.6, "centre_eV": -3.55, "lower_mark_eV": -5.4, "upper_mark_eV": -2.0}}, "shares_within_0.3_eV_of_the_valence_band_top_percent": {"Pd 4d": 51, "F 2p": 40, "Tl 6s": 6, "the rest": 2}, "shares_within_0.3_eV_of_the_conduction_band_bottom_percent": {"Pd 4d": 75, "F 2p": 20, "Tl 6p": 1, "the rest": 3}, "shares_of_the_highest_filled_state_percent": {"Pd 4d": 43, "F 2p": 42, "Tl 6s": 13, "the rest": 2}, "shares_of_the_lowest_empty_state_percent": {"Pd 4d": 76, "F 2p": 18, "Tl 6p": 1, "Ga 4p": 1, "the rest": 4}}, "ground_state": {"method": "r²SCAN", "program": "our DFT code", "energy_above_hull_meV_per_atom": 35, "magnetic_order": "antiferromagnetic"}, "notes_on_the_results": {"notes": ["The remaining notes are on the crystal's structure and ground state.", "Without a U, the gap in r²SCAN of a compound with moments on an open d shell can be several times too narrow."]}, "run_times": {"this_property": ["Our DFT code, r²SCAN single point with density of states (18 atoms, 6×6×6 k-mesh, 12×12×12 k-mesh for the density of states, spin-polarised): 4.4 min on 16 vCPUs (Intel Xeon)."]}}